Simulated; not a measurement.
{"formula": "Ba6PtAu", "space_group": "P-31c", "property": "Mössbauer parameters", "of": {"nucleus": "197Au"}, "method": {"name": "r²SCAN", "program": "dft", "known_error": "Those of linear gold(I) were 11 to 38% too small, and those of square-planar gold(III) up to 1.9 mm/s off, most of all where the measured one is near zero. These runs use the DFT code's usual PAW data, as the ground state did."}, "notes": ["The hyperfine field rests on the calculated magnetic order, leaves out its orbital and dipolar parts, which can be as large, and isn't given as a value. It has hardly been tested at this nucleus, and may be several times off.", "Spin–orbit coupling is left out, which can move the gradients at and beside Pt and Au. In our tests it moved some heavy elements' by next to nothing, and Bi's in Bi₂Se₃ by over half.", "The gradients are those of the magnetic state, whose order, uneven filling of the orbitals or slight distortion can give a site a gradient or an asymmetry that the structure's symmetry forbids.", "The line was fitted to shifts from −1.47 to +2.45 mm/s, so one outside that range may be further off."], "caution": "The crystal's structure or ground state is in some doubt; see the notes after the results.", "structure": {"cell": {"a": 7.953, "c": 15.173}, "sites": [["Ba", "12i", 0.0059, 0.3246, 0.1213], ["Pt", "2b", 0, 0, 0], ["Au", "2c", "1/3", "2/3", 0.25]], "relaxed_in": "r²SCAN", "starting_structure": "a calculated one from the Alexandria database"}, "values": {"sites": {"Au": {"isomer_shift_mm_per_s": null, "quadrupole_splitting_mm_per_s": 0.19, "Vzz_1e21_V_per_m2": 1.75, "asymmetry": 0, "Vzz_axis": "along c", "contact_hyperfine_field_T": null}}}, "ground_state": {"method": "r²SCAN", "program": "dft", "energy_above_hull_meV_per_atom": 7, "magnetic_order": "ferromagnetic"}, "notes_on_the_results": {"notes": ["The parameters are for atoms at rest. Velocities are for the γ ray of 77.3 keV. The splitting has the sign of eQVzz, for the ground level's tabulated quadrupole moment Q of +547 mb (Stone, IAEA, INDC(NDS)-0833, 2021).", "At Au the isomer shift comes out as +8.59 mm/s.", "At Au the calculation gives a contact hyperfine field of +11.3 T, counted as positive along the crystal's net spin moment.", "The isomer shift is against a source in Pt, from the density at the nucleus by a straight line that is fitted to the measured shifts of 12 sites. It misses those by nearly a fifth of their range, so the shift isn't given as a value.", "The remaining notes are on the crystal's structure and ground state.", "DFT often gives a metal weak moments that the real one lacks, so this one's may not be real."]}, "run_times": {"this_property": ["r²SCAN single point with electric field gradients (16 atoms, 320 k-points, spin-polarised): 3.2 min on 16 vCPUs (Intel Xeon).", "r²SCAN single point with electric field gradients on a coarser k-mesh as a check (16 atoms, 150 k-points, spin-polarised): 2.3 min on 16 vCPUs (Intel Xeon).", "Together these used 87 vCPU-minutes."]}}